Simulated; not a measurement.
{"formula": "ScSb", "space_group": "Pm-3m", "property": "Bader charges", "method": {"name": "r²SCAN, with Bader's analysis of the density", "program": "our DFT code", "known_error": "In our tests on over 100 crystals, our DFT code's and VASP's mean charges of an element differed by 0.01 e in the median, and by about 0.3 e at most, in perchlorates, where our DFT code's match a calculation with all the electrons."}, "notes": ["A Bader charge is not an oxidation state: in a salt it's usually smaller, and in an alloy it also counts how the atoms share the space.", "Our own script averages the atoms' charges, and gives any maximum of the density on a bond between two like atoms of a non-metal or metalloid to those atoms.", "Electrons between the atoms, as in an electride, count as an atom's unless the density has a maximum there.", "The values leave out spin–orbit coupling."], "values": {"mean_charges_e": {"Sc": 1.48, "Sb": -1.48}, "mean_basin_volumes_Å3": {"Sc": 13.0, "Sb": 34.5}}, "structure": {"cell": {"a": 3.62}, "sites": [["Sc", "1a", 0, 0, 0], ["Sb", "1b", 0.5, 0.5, 0.5]], "relaxed_in": "r²SCAN", "starting_structure": "a calculated one from the Open Quantum Materials Database"}, "ground_state": {"method": "r²SCAN", "program": "our DFT code", "energy_above_hull_meV_per_atom": 452, "magnetic_order": "none"}, "notes_on_the_results": {"notes": ["The remaining notes are on the crystal's structure and ground state.", "The crystal lies 452 meV per atom above another structure of this formula, a measured one (COD 1527139) in space group Fm-3m."]}, "run_times": {"this_property": ["Our DFT code, r²SCAN single point with Bader charges (2 atoms, 4,394 k-points): 5 s on 4 vCPUs (AMD EPYC)."]}}